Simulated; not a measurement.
{"formula": "Ag2Ni2RhO6", "space_group": "C2/m", "property": "Bader charges", "method": {"name": "r²SCAN+U (U = 2.4 eV on Ni), with Bader's analysis of the density", "program": "our DFT code", "known_error": "In our tests on over 100 crystals, our DFT code's and VASP's mean charges of an element differed by 0.01 e in the median, and by about 0.3 e at most, in perchlorates, where our DFT code's match a calculation with all the electrons."}, "notes": ["Sites are numbered by element in the order of the structure's list, and are given only where an element's atoms differ by 0.05 e or more.", "A Bader charge is not an oxidation state: in a salt it's usually smaller, and in an alloy it also counts how the atoms share the space.", "Our own script averages the atoms' charges, and gives any maximum of the density on a bond between two like atoms of a non-metal or metalloid to those atoms.", "Electrons between the atoms, as in an electride, count as an atom's unless the density has a maximum there.", "The remaining notes are on the crystal's structure and ground state.", "r²SCAN+U can choose the wrong magnetic order, or give one to a crystal that really has none."], "caution": "The crystal's structure or ground state is in some doubt; see the notes after the results.", "structure": {"cell": {"a": 5.167, "b": 8.783, "c": 6.252, "beta": 101.79}, "sites": [["Ag", "4g", 0, 0.1713, 0], ["Ni", "4h", 0, 0.3359, 0.5], ["Rh", "2c", 0, 0, 0.5], ["O", "4i", 0.3735, 0, 0.655], ["O", "8j", 0.1199, 0.1714, 0.3343]], "relaxed_in": "r²SCAN+U (U = 2.4 eV on Ni)", "starting_structure": "a calculated one from the Alexandria database"}, "values": {"mean_charges_e": {"Ag": 0.64, "Ni": 1.43, "Rh": 1.6, "O": -0.96}, "charges_of_unlike_sites_e": {"O1": -0.91, "O2": -0.98}, "mean_basin_volumes_Å3": {"Ag": 21.8, "Ni": 7.7, "Rh": 10.9, "O": 11.5}}, "ground_state": {"method": "r²SCAN+U", "program": "our DFT code", "energy_above_hull_meV_per_atom": 65, "magnetic_order": "ferrimagnetic"}, "notes_on_the_results": {"notes": ["The remaining notes are on the crystal's structure and ground state.", "The crystal comes out as a metal with its U, which suits insulators: a U favours moments, and an order of charges or orbitals that would open a gap can be missed.", "The ground state leaves out spin–orbit coupling, which is strong on Rh, and can change or remove the moments, and with them the order and any gap."]}, "run_times": {"this_property": ["Our DFT code, r²SCAN+U single point with Bader charges (11 atoms, 700 k-points, spin-polarised): 61 s on 16 vCPUs (AMD EPYC)."]}}